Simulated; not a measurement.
{"formula": "Rb4Fe2O5", "space_group": "C2/c", "property": "magnetic ordering temperature, exchange couplings and magnons", "method": {"name": "r²SCAN linear response, with a classical Monte Carlo", "program": "The DFT code and UppASD 6.0.2"}, "notes": ["These values belong to the calculated collinear order, which may well not be the real one, and another order would have others.", "The spins are turned slightly, with all the electrons free to relax, and the energy is mapped on E = −Σ J e·e over pairs of unit vectors, so a positive J favours parallel spins.", "The response leaves out the U with which the crystal was relaxed.", "The Curie–Weiss temperature is much rougher than an ordering temperature, and can have the wrong sign where couplings compete.", "A coupling's neighbours are the number of such pairs that an atom of its first site has, on average.", "With the same couplings, quantum spins S would have mean-field and Curie–Weiss temperatures (S + 1)/S times as large as these classical ones.", "An element's sites are numbered as they come in the structure.", "The remaining notes are on the crystal's structure and ground state.", "In our tests on oxides, the gap in r²SCAN with a U missed measured ones by 0.5 eV on average, and was about as often too wide as too narrow.", "r²SCAN+U can choose the wrong magnetic order, or give one to a crystal that really has none."], "caution": "Some of these results are doubtful; see the notes after them.", "values": {"neel_temperature_K": null, "mean_field_temperature_K": 800, "curie_weiss_temperature_K": -825, "model_keeps_the_order": true, "magnon_bandwidth_meV": 85, "fastest_magnon_speed_km_per_s": 28, "mean_spins_with_what_they_induce_μB": {"Fe": 4.76}, "chief_couplings": [{"pair": "Fe–Fe", "distance_Å": 2.67, "neighbours": 1, "spins": "opposed", "J_meV": -90.7}, {"pair": "Fe–Fe", "distance_Å": 3.76, "neighbours": 1, "spins": "opposed", "J_meV": -118.5}, {"pair": "Fe–Fe", "distance_Å": 5.53, "neighbours": 2, "spins": "parallel", "J_meV": -1.6}, {"pair": "Fe–Fe", "distance_Å": 6.12, "neighbours": 1, "spins": "opposed", "J_meV": -0.17}]}, "structure": {"cell": {"a": 7.122, "b": 17.53, "c": 7.255, "beta": 104.42}, "sites": [["Rb", "4e", 0, 0.0216, 0.25], ["Rb", "4e", 0, 0.4632, 0.25], ["Rb", "8f", 0.1466, 0.3211, 0.6133], ["Fe", "8f", 0.1494, 0.1549, 0.9032], ["O", "4c", 0.25, 0.25, 0], ["O", "8f", 0.1284, 0.1481, 0.6324], ["O", "8f", 0.2172, 0.4228, 0.9578]], "relaxed_in": "r²SCAN+U (U = 2.5 eV on Fe)", "starting_structure": "a calculated one from the Materials Project"}, "ground_state": {"method": "r²SCAN+U", "program": "dft", "energy_above_hull_meV_per_atom": 0, "magnetic_order": "antiferromagnetic"}, "notes_on_the_results": {"notes": ["In this calculation it is an insulator. The moment on O3 (0.32 μB) counts as induced, and not as a spin. Induced moments are by Hirshfeld's partitioning.", "All of one atom's couplings add up to: Fe +207 meV. In such a sum each counts as positive where it favours this order. The model fades them out between 7 and 14 Å, and each sum is of the faded ones, though the chief couplings are given whole. In the model, parallel spins lie 210 meV per spin above this order, with the structure held.", "This order isn't quite stable in the model, but cooling it in UppASD finds nothing that is lower by a thousandth of its energy.", "In a classical Monte Carlo (UppASD) it orders at 18 K, against 800 K in mean field. Its couplings of over a twentieth of the strongest join the spins only into chains. The Monte Carlo's figure then rests on what little holds the order together, and on the shape of the sample that was simulated, so it isn't given as a value. Whether and where the real crystal orders would also depend on quantum fluctuations and on the anisotropy, which is left out.", "The magnons are from linear spin-wave theory without anisotropy. The long waves' speed in the slowest direction couldn't be settled.", "The response is on a k-mesh of 40 points, with a smearing of 0.05 eV.", "For Cr, Mn, Fe and Ni, r²SCAN's couplings are usually too strong (judging by Alaei et al., arXiv:2504.15764). Classical spins order too low, which partly hides that in the temperature.", "The remaining notes are on the crystal's structure and ground state.", "Learned potentials relaxed some other structures of this formula and put them higher, and DFT didn't calculate them, so one may still be lower."]}, "run_times": {"this_property": ["r²SCAN single point (22 atoms, 36 k-points, spin-polarised, light settings): 17 s on 16 vCPUs (AMD EPYC).", "r²SCAN single point with exchange couplings (22 atoms, 40 k-points, spin-polarised): 4.7 min on 16 vCPUs (Intel Xeon).", "UppASD, classical Heisenberg Monte Carlo temperature scan with the model's ground state and spin waves (4 spins and 210 couplings per cell, supercells of some thousands of spins): 3.1 min on 2 vCPUs (AMD EPYC).", "Together these used 86 vCPU-minutes."]}}